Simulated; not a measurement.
{"formula": "Cu2Au2Zn3", "space_group": "R-3m", "property": "Mössbauer parameters", "of": {"nucleus": "197Au"}, "method": {"name": "r²SCAN", "program": "dft", "known_error": "Those of linear gold(I) were 11 to 38% too small, and those of square-planar gold(III) up to 1.9 mm/s off, most of all where the measured one is near zero."}, "notes": ["Spin–orbit coupling is left out, which can move the gradients at and beside Au. In our tests it moved some heavy elements' by next to nothing, and Bi's in Bi₂Se₃ by over half.", "The line was fitted to shifts from −1.47 to +2.45 mm/s, so one outside that range may be further off."], "values": {"sites": {"Au": {"isomer_shift_mm_per_s": null, "quadrupole_splitting_mm_per_s": 0.3, "Vzz_1e21_V_per_m2": 2.81, "asymmetry": 0, "Vzz_axis": "along c (along its bonds to Au and Zn)"}}}, "structure": {"cell": {"a": 4.343, "c": 18.403}, "sites": [["Cu", "6c", 0, 0, 0.1411], ["Au", "6c", 0, 0, 0.4227], ["Zn", "3a", 0, 0, 0], ["Zn", "6c", 0, 0, 0.2773]], "relaxed_in": "r²SCAN", "starting_structure": "a calculated one from the Alexandria database"}, "ground_state": {"method": "r²SCAN", "program": "dft", "energy_above_hull_meV_per_atom": 71, "magnetic_order": "none"}, "notes_on_the_results": {"notes": ["The parameters are for atoms at rest. Velocities are for the γ ray of 77.3 keV. The splitting has the sign of eQVzz, for the ground level's tabulated quadrupole moment Q of +547 mb (Stone, IAEA, INDC(NDS)-0833, 2021).", "At Au the isomer shift comes out as +2.59 mm/s.", "By Löwdin's projections in the DFT code, Au's d orbitals hold 9.77 electrons, and dxy + dx²−y² − (dxz + dyz)/2 − dz² is −0.01, with z along the axis of Vzz. These counts move charge from anions to cations, so they compare only between sites with like neighbours, and to about 0.03 electron. A positive imbalance makes Vzz more positive, but uneven p orbitals, which aren't counted, often outweigh it.", "The isomer shift is against a source in Pt, from the density at the nucleus by a straight line that is fitted to the measured shifts of 12 sites. It misses those by nearly a fifth of their range, so the shift isn't given as a value."]}, "run_times": {"this_property": ["r²SCAN single point with electric field gradients (7 atoms, 5,324 k-points): 1.9 min on 4 vCPUs (Intel Xeon).", "r²SCAN single point with electric field gradients on a coarser k-mesh as a check (7 atoms, 2,048 k-points): 14 s on 4 vCPUs (Intel Xeon).", "r²SCAN single point (7 atoms, 1,323 k-points): 18 s on 4 vCPUs (AMD EPYC).", "Together these used 9.6 vCPU-minutes."]}}